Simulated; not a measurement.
{"formula": "Ba3CuGa4", "space_group": "Pmmn", "property": "optical response and colour of a metal", "method": {"name": "r²SCAN", "program": "dft", "known_error": "In our tests on 21 metals, its reflectance near 633 nm missed the measured one by 4 percentage points in the median, but by 19 to 28 in copper, TiN and AuAl₂, and in an earlier test by 38 in VN."}, "notes": ["The spectrum is that of independent particles, without local fields or spin–orbit coupling. The free electrons' damping isn't calculated, but taken as 0.1 eV. The transitions between bands are smeared by 0.1 eV, and their lifetimes, which would smooth peaks and dips, are left out.", "A reflectance is a flat surface's at normal incidence, and the colour is that of its mirror reflection in daylight. They and ε are means over polarisations. The film is free-standing and has that mean ε, and the sunlight is AM1.5G. The sphere is far smaller than the wavelength, and a value for a range is a mean over photon energy.", "The lowest plasmon is taken as the first energy at which ε₁ rises through zero with an ε₂ under 2, or under 5 if that zero is sharp. The strongest peak of energy loss can lie far higher. Over 8 eV ε₁ often grazes zero, so the plasmon can be many eV wide, and another zero could have counted. Its energy hasn't been tested against measurement."], "values": {"unscreened_plasma_energy_of_free_electrons_eV": 2.05, "least_unscreened_plasma_energy_over_polarisations_eV": 0.92, "polarisation_of_plasmon_and_onset": "along a", "lowest_plasmon_eV": 10.36, "interband_onset_eV": null, "reflectance_percent": {"450 nm": 48, "550 nm": 50, "633 nm": 51, "650 nm": 51}, "permittivity_at_633_nm": {"ε1": 2.2, "ε2": 17}, "interband_ε2": {"0.5 eV": 27, "0.75 eV": 25, "1 eV": 29, "1.25 eV": 23, "1.5 eV": 21, "2 eV": 17, "3 eV": 12, "5 eV": 5.2}, "colour_CIELAB": {"L*": 76, "a*": 0, "b*": 2, "C*": 2}, "sunlight_absorbed_by_an_opaque_piece_percent": 48, "daylight_through_a_10_nm_film_percent": 28, "width_of_hyperbolic_range_eV": 0.0, "absorption_of_a_small_sphere_in_water_um2_per_um3": {"400 to 700 nm": 18, "700 to 1350 nm": 5.5}, "mean_interband_ε2_from_800_to_2500_nm": 25}, "structure": {"origin_choice": 2, "cell": {"a": 6.1, "b": 12.39, "c": 6.148}, "sites": [["Ba", "2a", 0.25, 0.25, 0.0346], ["Ba", "4e", 0.25, 0.5049, 0.6867], ["Cu", "2b", 0.25, 0.75, 0.8231], ["Ga", "4e", 0.25, 0.6402, 0.1791], ["Ga", "4f", 0.5195, 0.25, 0.5248]], "relaxed_in": "r²SCAN", "starting_structure": "a calculated one from the Alexandria database"}, "ground_state": {"method": "r²SCAN", "program": "dft", "energy_above_hull_meV_per_atom": 50, "magnetic_order": "none"}, "notes_on_the_results": {"notes": ["The free electrons' plasma energy is 2.05 eV (3.1 along a, 0.9 along b and 1.4 along c). The plasmon is given for light polarised along a, where the crystal conducts best. That polarisation's ε₁ first rises through zero at 0.66 eV, but with an ε₂ of 32 that is too damped to count as a plasmon. The lowest zero that is sharp, or has little loss, is the plasmon at 10.36 eV.", "Up to 8 eV, the mean ε₂ of the transitions between bands has a local peak of 30 at 0.9 eV. For light polarised along a, the ε₂ of the transitions between bands is already over 1 at 0.3 eV, the lowest energy that is looked at, so no onset is given. A clear window, in which it stays under 1 just above the plasmon, is looked for only where the plasmon lies under 5 eV.", "At 633 nm, by axis, ε is −4.0 + 15i along a, 2.1 + 20i along b and 8.4 + 16i along c. Depending on the polarisation, it reflects 55% along a, 52% along b and 45% along c, a contrast of 10 points.", "The absorption of a small sphere of it in water has no strong, clear peak between 0.5 and 5 eV, but rises to 101 μm² per μm³ by 5 eV. The sphere's plasmon needs ε₁ near −3.5 and a small ε₂.", "From 0.98 eV to 2.86 eV, ε₁ is negative for one polarisation and positive for another, and that is the widest of several such stretches. But to count as hyperbolic it has to be larger in size than ε₂ in both, and no such range is 0.05 eV wide. Within that stretch it comes nearest at 2.00 eV, where ε is −3.9 + 14i along a, 2.1 + 19i along b and 8.2 + 16i along c."]}, "run_times": {"this_property": ["r²SCAN single point with independent-particle optics (16 atoms, 144 k-points, 72-point k-mesh for the optics, 258 bands, k·p interpolation between the k-points): 2.1 min on 16 vCPUs (Intel Xeon)."]}}